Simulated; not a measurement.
{"formula": "Cs7Fe4F15", "space_group": "P2_1/c", "property": "magnetic ground state among collinear orders", "method": {"name": "r²SCAN+U (U = 2.5 eV on Fe)", "program": "dft", "known_error": "On oxides and halides with a U in our tests, it told rightly whether a magnet has a net moment or is an antiferromagnet in 158 of 184, missed measured ordered moments by 0.3 μB on average, and gave an order to 10 of 11 that really have none. Its competing phases and elements may have used any of our builds. Put on one zero, their energies agreed within 0.13 meV per atom in nine of ten, but about one magnetic run in fifty ended in another state."}, "notes": ["The moments are spins alone, and a site's is that within a sphere whose radius is about 0.4 of its atom's shortest bond.", "A label such as Fe1 counts that element's sites, in the structure's order.", "In our tests on five chlorides and bromides, the gap in r²SCAN with a U was up to 1.5 eV too narrow. We have tested no fluoride, whose gap may be several eV too narrow."], "caution": "Some of these results are doubtful; see the notes after them.", "structure": {"cell": {"a": 7.822, "b": 11.065, "c": 11.89, "beta": 92.39}, "sites": [["Cs", "2a", 0, 0, 0], ["Cs", "4e", 0.1582, 0.1511, 0.3039], ["Cs", "4e", 0.3281, 0.0021, 0.6686], ["Cs", "4e", 0.4996, 0.1805, 0.0275], ["Fe", "4e", 0.0771, 0.6647, 0.929], ["Fe", "4e", 0.2634, 0.672, 0.7271], ["F", "2c", 0, 0, 0.5], ["F", "4e", 0.0248, 0.6031, 0.7546], ["F", "4e", 0.1499, 0.2366, 0.5598], ["F", "4e", 0.1706, 0.7362, 0.0825], ["F", "4e", 0.1739, 0.6834, 0.3351], ["F", "4e", 0.3105, 0.591, 0.8972], ["F", "4e", 0.3365, 0.5204, 0.6408], ["F", "4e", 0.4933, 0.7439, 0.726]], "relaxed_in": "r²SCAN+U (U = 2.5 eV on Fe)", "starting_structure": "a measured one from the Crystallography Open Database"}, "values": {"magnetic_order": "antiferromagnetic", "kind_of_order_is_decided_in_this_method": true, "net_moment_μB_per_formula_unit": 0.0, "site_moments_μB": {"Fe1": [3.4, -3.4], "Fe2": [3.41, -3.41], "F2": [0.06, -0.06], "F3": [0.05, -0.05], "F5": [0.05, -0.05], "F6": [0.06, -0.06], "F8": [0.05, -0.05]}, "list_of_orders": [{"order": "spins opposed in none of the Fe1–Fe2 pairs at 2.86 Å, all at 4.19 Å, all of the Fe1–Fe1 pairs at 4.21 Å and all of the Fe2–Fe2 pairs at 6.67 Å", "energy_meV_per_magnetic_atom": -10.0}, {"order": "the ground state's order (spins opposed in none of the Fe1–Fe2 pairs at 2.86 Å, all at 4.19 Å, all of the Fe1–Fe1 pairs at 4.21 Å and none of the Fe2–Fe2 pairs at 6.67 Å)", "energy_meV_per_magnetic_atom": -10.0}, {"order": "spins opposed in 1/4 of the Fe1–Fe2 pairs at 2.86 Å, 3/4 at 4.19 Å, all of the Fe1–Fe1 pairs at 4.21 Å and half of the Fe2–Fe2 pairs at 6.67 Å", "energy_meV_per_magnetic_atom": -7.5}, {"order": "parallel spins", "energy_meV_per_magnetic_atom": 0}]}, "ground_state": {"method": "r²SCAN+U", "program": "dft", "energy_above_hull_meV_per_atom": 9}, "notes_on_the_results": {"notes": ["By their coarse meshes of k-points, the list's energies can be several meV off.", "Spins are parallel out to 2.86 Å, and opposed in all of the Fe1–Fe2 pairs at 4.19 Å and in all of the Fe1–Fe1 pairs at 4.21 Å. The spins form alternating (111) layers, 1.9 to 3.7 Å apart. The pairs that F bridges at over 140° are Fe–F–Fe at 4.19 Å (173°) and 4.21 Å (180°), all opposed.", "This is the lowest state found from 53 collinear starts. The list's distances and energies, per Fe, are from rougher runs with fewer k-points, on the structure relaxed from parallel spins. With the full k-points, and relaxed only where that promised a gain, this state lies 10.0 meV per Fe below parallel spins. Relaxing this order promised next to no gain, so its structure is the one to which the parallel start relaxed. The list leaves out further states, from −6.9 up.", "The electrons with a U may settle in several states, and this is the lowest that a search found in this cell."]}}